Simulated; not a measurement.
{"formula": "Ba2Pt4GaSn3", "space_group": "P-4m2", "property": "plasma frequency and Fermi velocity", "method": {"name": "r²SCAN", "program": "The DFT code and BoltzTraP2 26.3.1", "known_error": "In our tests on 28 metals, its plasma frequencies missed the measured ones by 13% in the median and were mostly too high, most of all in the magnets Fe and FeSn, at 1.7 and 2.6 times the measured."}, "notes": ["BoltzTraP2 interpolated the bands from 228 irreducible k-points. The sums over the Fermi surface are at 300 K, without spin–orbit coupling. The plasma frequency is Drude's, unscreened. All electrons are taken to have one mean free path λ, which isn't calculated. Correlations that make electrons heavier are left out."], "structure": {"cell": {"a": 4.717, "c": 10.6}, "sites": [["Ba", "2g", 0, 0.5, 0.2511], ["Pt", "1a", 0, 0, 0], ["Pt", "1b", 0.5, 0.5, 0], ["Pt", "2g", 0, 0.5, 0.6192], ["Ga", "1c", 0.5, 0.5, 0.5], ["Sn", "1d", 0, 0, 0.5], ["Sn", "2g", 0, 0.5, 0.8767]], "relaxed_in": "r²SCAN", "starting_structure": "a calculated one from the Alexandria database"}, "values": {"plasma_frequency_eV": 4.04, "rms_fermi_velocity_1e5_m_per_s": 5.09, "resistivity_times_mean_free_path_1e-16_ohm_m2": 16.0, "lowest_plasma_frequency_eV": 3.0, "highest_plasma_frequency_eV": 4.47, "resistivity_times_mean_free_path_along_best_axis_1e-16_ohm_m2": 12.7, "resistivity_times_mean_free_path_along_worst_axis_1e-16_ohm_m2": 33.0}, "ground_state": {"method": "r²SCAN", "program": "dft", "energy_above_hull_meV_per_atom": 39, "magnetic_order": "none"}, "notes_on_the_results": {"notes": ["The plasma frequency is 4.47 eV in the ab plane and 3.00 along c, with a root mean square of 4.04. On their own k-mesh, these sums have 0.57 states per eV and atom at the Fermi level.", "The resistivity times λ is 12.7 × 10⁻¹⁶ Ω m² in the ab plane and 33.0 along c, with a harmonic mean of 16.0."]}, "run_times": {"this_property": ["r²SCAN single point with band energies (10 atoms, 196 k-points, bands at 40 k-points): 39 s on 4 vCPUs (AMD EPYC).", "r²SCAN single point with band energies, 4 runs (10 atoms, 196 k-points): from 15 s (bands at 105 k-points) to 45 s (bands at 320 k-points) on 16 vCPUs (AMD EPYC), summing to 2.0 min.", "BoltzTraP2, band interpolation and Boltzmann transport, 3 runs (10 atoms, 8 bands): from 5 s (40 irreducible k-points) to 5 s (228 irreducible k-points) on 4 vCPUs (AMD EPYC), summing to 15 s.", "Together these used 35 vCPU-minutes."]}}